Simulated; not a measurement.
{"formula": "Sc4CoNi2Rh", "space_group": "R-3m", "property": "plasma frequency and Fermi velocity", "method": {"name": "r²SCAN", "program": "The DFT code and BoltzTraP2 26.3.1", "known_error": "In our tests on 28 metals, its plasma frequencies missed the measured ones by 13% in the median and were mostly too high, most of all in the magnets Fe and FeSn, at 1.7 and 2.6 times the measured."}, "notes": ["BoltzTraP2 interpolated the bands from 1248 irreducible k-points. The sums over the Fermi surface are at 300 K, without spin–orbit coupling. The plasma frequency is Drude's, unscreened. All electrons are taken to have one mean free path λ, which isn't calculated. Correlations that make electrons heavier are left out.", "These are the figures of the magnetic order that is given, and can change much with that order.", "The remaining notes are on the crystal's structure and ground state.", "r²SCAN puts the magnetic metals Cr, Fe and Co too low in energy beside many of their compounds, so one that has been made can seem unstable, most of all where that element is among its competing phases.", "r²SCAN can give a metal moments that are too large, or that the real one lacks, and can choose the wrong order."], "caution": "The crystal's structure or ground state is in some doubt; see the notes after the results.", "values": {"plasma_frequency_eV": 4.54, "rms_fermi_velocity_1e5_m_per_s": 4.32, "resistivity_times_mean_free_path_1e-16_ohm_m2": 12.0, "lowest_plasma_frequency_eV": 4.53, "highest_plasma_frequency_eV": 4.54, "resistivity_times_mean_free_path_along_best_axis_1e-16_ohm_m2": 11.9, "resistivity_times_mean_free_path_along_worst_axis_1e-16_ohm_m2": 12.1, "spin_polarisation_of_current_percent": 61}, "structure": {"cell": {"a": 4.487, "c": 21.986}, "sites": [["Sc", "6c", 0, 0, 0.1237], ["Sc", "6c", 0, 0, 0.3738], ["Co", "3a", 0, 0, 0], ["Ni", "6c", 0, 0, 0.2498], ["Rh", "3b", 0, 0, 0.5]], "relaxed_in": "r²SCAN", "starting_structure": "a calculated one from the Alexandria database"}, "ground_state": {"method": "r²SCAN", "program": "dft", "energy_above_hull_meV_per_atom": 19, "magnetic_order": "ferromagnetic", "kind_of_order_is_decided_in_this_method": false}, "notes_on_the_results": {"notes": ["The plasma frequency is 4.54 eV in the ab plane and 4.53 along c, with a root mean square of 4.54.", "The resistivity times λ is 11.9 × 10⁻¹⁶ Ω m² in the ab plane and 12.1 along c, with a harmonic mean of 12.0.", "The mean plasma frequency is 4.07 eV for the majority spin and 2.00 eV for the minority spin, which add in squares. In these sums the two spins have 0.30 and 0.37 states per eV and atom, with root-mean-square velocities of 5.82 and 2.56 × 10⁵ m/s. With one relaxation time, the current's spin polarisation is 61%, in favour of the majority spin.", "The remaining notes are on the crystal's structure and ground state.", "The magnetic order is undecided, since the lowest states are too close to rank with confidence."]}, "run_times": {"this_property": ["r²SCAN single point with band energies, 8 runs (8 atoms, 864 k-points, spin-polarised): from 20 s (bands at 169 k-points) to 35 s (bands at 624 k-points) on 16 vCPUs, summing to 3.4 min.", "BoltzTraP2, band interpolation and Boltzmann transport, 4 runs (8 atoms): from 8 s (8 bands, 88 irreducible k-points) to 17 s (8 bands, 1,248 irreducible k-points) on 4 vCPUs (AMD EPYC), summing to 43 s.", "Together these used 58 vCPU-minutes."]}}